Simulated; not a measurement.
{"formula": "BaTi2O5", "space_group": "C2/m", "property": "effective masses", "method": {"name": "r²SCAN without spin–orbit coupling or phonons, as the bare bands' conductivity masses, averaged over each edge's carriers at 300 K", "program": "The DFT code and BoltzTraP2 26.3.1"}, "notes": ["A carrier's mass is the harmonic mean over directions.", "The distance to the next band is the least at one k-point, among the states within 0.1 eV of the edge.", "Values are capped at 50 mₑ. A heavier mass is only rough, and the interpolation's noise can make it far too light.", "Coordinates of k are in the reciprocal axes of the conventional cell.", "The remaining notes are on the crystal's structure and ground state.", "A measured crystal that otherwise matches it is reported with a distortion to a lower symmetry, which the calculated one lacks.", "A real form can lie above another if it is made at high pressure or temperature. DFT can also misrank two forms, as r²SCAN puts rutile above anatase, and hcp Co above bcc.", "The gap in r²SCAN is typically 20 to 30% too narrow, by our tests."], "caution": "Some of these results are doubtful; see the notes after them.", "values": {"electron_mass_mₑ": 0.96, "electron_masses_by_direction_mₑ": {"along b": 0.55, "at 13° from the normal to the bc plane": 1.2, "at 13° from c": 2.3}, "electron_density_of_states_mass_mₑ": 1.1, "effective_density_of_conduction_states_at_300_K_per_cm3": 2.8e+19, "conduction_bottom_at": "zone-boundary point k = (1, 0, −0.5)", "distance_to_the_next_conduction_band_eV": 0.18, "hole_mass_mₑ": 4.4, "hole_masses_by_direction_mₑ": {"along b": 1.9, "along c": 6.2, "normal to the bc plane": "over 50"}, "hole_density_of_states_mass_mₑ": 5.8, "effective_density_of_valence_states_at_300_K_per_cm3": 3.5e+20, "valence_top_at": "zone-boundary point k = (0.5, 0.5, −0.5)", "distance_to_the_next_valence_band_eV": 0.3}, "structure": {"cell": {"a": 16.939, "b": 3.885, "c": 9.524, "beta": 103.04}, "sites": [["Ba", "2a", 0, 0, 0], ["Ba", "4i", 0.1312, 0, 0.4843], ["Ti", "4i", 0.2945, 0, 0.1268], ["Ti", "4i", 0.333, 0, 0.8031], ["Ti", "4i", 0.4617, 0, 0.2907], ["O", "2d", 0, 0.5, 0.5], ["O", "4i", 0.0344, 0, 0.7085], ["O", "4i", 0.1756, 0, 0.1619], ["O", "4i", 0.2353, 0, 0.8995], ["O", "4i", 0.2887, 0, 0.622], ["O", "4i", 0.3479, 0, 0.3133], ["O", "4i", 0.3923, 0, 0.0747], ["O", "4i", 0.4417, 0, 0.7882]], "relaxed_in": "r²SCAN", "starting_structure": "a calculated one from the Materials Project"}, "ground_state": {"method": "r²SCAN", "program": "dft", "energy_above_hull_meV_per_atom": 8, "magnetic_order": "none"}, "notes_on_the_results": {"notes": ["Holes, whose edge lies at the zone-boundary point k = (0.5, 0.5, −0.5): 1.94 mₑ along b, 6.17 along c and 1300 normal to the bc plane, with a harmonic mean of 4.43. Their density-of-states mass, with all bands and valleys, is 5.83 mₑ. At the edge's own wavevector, the next band lies 0.38 eV lower. Among the states within 0.1 eV of the edge, that vertical distance falls to about 0.30 eV.", "The remaining notes are on the crystal's structure and ground state.", "Another structure of this formula, one from the Materials Project in space group Pnma, lies 6 meV per atom below the crystal."], "on_the_method": {"known_error": "We have no test on bands as narrow as its holes', whose masses depend strongly on the functional, and whose real carriers often hop as small polarons, while in our tests the electrons' masses of 12 semiconductors were 8% off HSE06's."}}, "run_times": {"this_property": ["r²SCAN single point with band energies, 5 runs (24 atoms, 36 k-points): from 15 s (bands at 60 k-points) to 68 s (bands at 320 k-points) on 16 vCPUs, summing to 3.7 min.", "BoltzTraP2, band interpolation and Boltzmann transport (24 atoms, 7 bands, 474 irreducible k-points): 7 s on 4 vCPUs (AMD EPYC).", "Together these used 60 vCPU-minutes."]}}